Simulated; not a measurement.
{"material": "amorphous Zr₀.₆Sc₀.₄O₁.₈ on InAs", "family": "amorphous insulators on silicon, germanium and other cubic channels", "design": {"channel": "InAs", "host": "Zr", "guest": "Sc", "share": 0.4, "nitrogen": 0}, "what": "one cell of amorphous Zr₀.₆Sc₀.₄O₁.₈", "formula": "Sc14Zr21O63", "method": "Quenched from the melt with the learned potential PET-MAD, which also gave the vibrations, and relaxed with its cell in r²SCAN (our DFT code). The gap with vibrations is from one snapshot, so its difference from the gap at rest is noisy. A gap is at Γ. It passes over one filled level for every 20 anions, and up to as many empty ones that are spread over fewer than ten atoms. The optical permittivity is from r²SCAN in VASP.", "check_against_measurements": {"summary": "This method failed its check, against internal photoemission from one group on 12 channels and photoemission from seven groups on silicon. Between channels, a change in the insulator's conduction edge over the channel's valence edge was 0.68 eV off (root mean square), where 0.5 was allowed and predicting no change gives 0.70. A change of insulator was 0.69 eV off for electrons, against 0.64, and 0.87 for holes, against 0.92. Without silica, both were about twice as far off as predicting no change. Against internal photoemission, the conduction edges of insulators other than silica lay 0.5 eV too low on silicon, on average, and 0.5 eV too high on germanium. Barriers for holes were 0.7 eV too high on average, and Al₂O₃'s and HfO₂'s on silicon 0.9 to 2.3 eV too high. Nine of the alloy channels weren't compared, SiGe among them. The channel's gap, which the barrier for electrons subtracts, is unchecked, as are the density, the permittivity and the bonds.", "properties": {}}, "caveats": ["By our own rule, a cell is partly crystallised if its cations' strongest Bragg peak is over half a perfect crystal's. Glassy ones have 0.15 to 0.4 of it, and some lie between.", "The hybrid's gaps of these glasses can miss those of real films by about 2 eV either way. Silica's is 9.9 eV against a measured 8.9 (Afanas'ev and Stesmans, 2000)."], "quench_ps": 13.8, "partly_crystallised": false, "density_g_cm3": 4.5, "optical_permittivity_zz": 4.209, "gap_ev": {"r2scan": 4.044, "hse06": 5.158, "dielectric_dependent_pbe0": 5.807, "dielectric_dependent_pbe0_with_vibrations": 5.723}, "cations": {"Sc": {"anions_around": 5.857, "median_bond_angstrom": 2.106}, "Zr": {"anions_around": 6.381, "median_bond_angstrom": 2.122}}, "largest_force_left_ev_angstrom": 0.04, "structure_from_learned_potential": {"lattice_angstrom": [[11.005, 0.0, 0.0], [0.0, 11.005, 0.0], [0.0, 0.0, 11.005]], "sites_fractional": [["Sc", 0.644, 0.1555, 0.653], ["Sc", 0.4978, 0.8899, 0.5243], ["Sc", 0.3734, 0.9259, 0.932], ["Zr", 0.8259, 0.6008, 0.9189], ["Zr", 0.4994, 0.6676, 0.0026], ["O", 0.8595, 0.5923, 0.3325], ["O", 0.4601, 0.4129, 0.3615], ["Sc", 0.3012, 0.6458, 0.1981], ["O", 0.6738, 0.6398, 0.0166], ["O", 0.3117, 0.9317, 0.5458], ["O", 0.7794, 0.7478, 0.8054], ["O", 0.0074, 0.1231, 0.0555], ["O", 0.8178, 0.7933, 0.1973], ["Sc", 0.0705, 0.5053, 0.7439], ["O", 0.538, 0.2153, 0.2602], ["O", 0.0681, 0.7029, 0.3638], ["O", 0.3802, 0.0602, 0.3558], ["O", 0.1603, 0.1159, 0.2488], ["Zr", 0.1974, 0.9413, 0.2038], ["O", 0.8482, 0.9705, 0.7412], ["Zr", 0.5216, 0.4151, 0.7147], ["O", 0.1779, 0.1087, 0.6305], ["Sc", 0.3238, 0.6411, 0.7175], ["O", 0.0569, 0.4383, 0.4237], ["Zr", 0.9376, 0.3055, 0.5118], ["O", 0.4584, 0.567, 0.8384], ["Zr", 0.9726, 0.5973, 0.4765], ["Zr", 0.6808, 0.9131, 0.8421], ["O", 0.1353, 0.9315, 0.3813], ["O", 0.5357, 0.8392, 0.9325], ["O", 0.1454, 0.3631, 0.6552], ["O", 0.919, 0.4647, 0.6221], ["O", 0.403, 0.5149, 0.0946], ["O", 0.296, 0.8055, 0.2889], ["O", 0.5638, 0.0564, 0.5252], ["Zr", 0.4734, 0.5758, 0.4504], ["Zr", 0.696, 0.6753, 0.6467], ["O", 0.2902, 0.5829, 0.3801], ["O", 0.3752, 0.4933, 0.5985], ["O", 0.6083, 0.0718, 0.814], ["Zr", 0.9512, 0.8201, 0.7196], ["O", 0.4994, 0.6992, 0.1907], ["O", 0.5996, 0.5342, 0.5829], ["O", 0.6215, 0.0718, 0.0756], ["Zr", 0.2107, 0.0871, 0.4515], ["Sc", 0.3444, 0.4142, 0.9429], ["Zr", 0.4945, 0.0405, 0.2089], ["Zr", 0.0141, 0.2978, 0.9787], ["O", 0.1889, 0.3242, 0.9443], ["O", 0.9416, 0.4423, 0.875], ["Sc", 0.8141, 0.3515, 0.7686], ["O", 0.0413, 0.1867, 0.8212], ["O", 0.3755, 0.33, 0.7846], ["O", 0.8314, 0.2223, 0.9126], ["O", 0.5415, 0.2887, 0.5825], ["O", 0.7233, 0.5237, 0.7819], ["Zr", 0.5319, 0.3857, 0.1825], ["Zr", 0.1536, 0.7248, 0.9542], ["O", 0.4819, 0.3069, 0.0189], ["O", 0.648, 0.5226, 0.2591], ["O", 0.3001, 0.0538, 0.8325], ["O", 0.3858, 0.7209, 0.5508], ["O", 0.9954, 0.6746, 0.8418], ["O", 0.8128, 0.2342, 0.6266], ["Sc", 0.4673, 0.223, 0.4298], ["Zr", 0.2167, 0.7753, 0.4609], ["Zr", 0.9469, 0.0491, 0.8967], ["O", 0.2889, 0.2632, 0.459], ["O", 0.8078, 0.9452, 0.9746], ["O", 0.8496, 0.3167, 0.3557], ["O", 0.3217, 0.7581, 0.0311], ["O", 0.1449, 0.6047, 0.5939], ["O", 0.0782, 0.8438, 0.103], ["O", 0.0915, 0.8376, 0.6072], ["O", 0.9717, 0.3401, 0.1531], ["O", 0.2864, 0.8006, 0.8071], ["O", 0.8608, 0.7148, 0.5795], ["Zr", 0.8211, 0.4418, 0.2165], ["Sc", 0.2128, 0.9481, 0.7072], ["Sc", 0.9793, 0.6996, 0.198], ["Zr", 0.2271, 0.4292, 0.4991], ["O", 0.86, 0.0629, 0.2562], ["O", 0.3504, 0.9954, 0.1013], ["O", 0.0652, 0.9085, 0.8468], ["O", 0.8917, 0.5695, 0.092], ["O", 0.6396, 0.3024, 0.7971], ["O", 0.7023, 0.3503, 0.1066], ["Sc", 0.7615, 0.9647, 0.154], ["Sc", 0.2205, 0.2194, 0.7721], ["O", 0.6113, 0.9092, 0.2591], ["Sc", 0.6436, 0.2174, 0.9676], ["O", 0.2126, 0.5678, 0.8507], ["Zr", 0.666, 0.7135, 0.2647], ["Zr", 0.9868, 0.1792, 0.2513], ["O", 0.1397, 0.6205, 0.1055], ["O", 0.6061, 0.7244, 0.4419], ["O", 0.0381, 0.1773, 0.438], ["O", 0.5995, 0.8289, 0.6734]]}, "structure_after_r2scan": {"lattice_angstrom": [[10.983, 0.213, -0.045], [0.213, 11.128, 0.074], [-0.045, 0.074, 10.732]], "sites_fractional": [["Sc", 0.6657, 0.1578, 0.6552], ["Sc", 0.4922, 0.9025, 0.5112], ["Sc", 0.369, 0.9172, 0.9302], ["Zr", 0.8282, 0.605, 0.9213], ["Zr", 0.4994, 0.6629, 0.0051], ["O", 0.8524, 0.5936, 0.3351], ["O", 0.4392, 0.4135, 0.3636], ["Sc", 0.2972, 0.6478, 0.194], ["O", 0.6759, 0.6451, 0.0322], ["O", 0.3044, 0.9281, 0.5466], ["O", 0.7763, 0.7543, 0.8064], ["O", 0.011, 0.1099, 0.0639], ["O", 0.8186, 0.7931, 0.1966], ["Sc", 0.078, 0.5007, 0.7465], ["O", 0.5269, 0.2115, 0.2611], ["O", 0.0623, 0.7049, 0.362], ["O", 0.3974, 0.0439, 0.3699], ["O", 0.1664, 0.1219, 0.2494], ["Zr", 0.1826, 0.9471, 0.1933], ["O", 0.8398, 0.9768, 0.7363], ["Zr", 0.5209, 0.4142, 0.7099], ["O", 0.174, 0.1094, 0.6279], ["Sc", 0.3228, 0.6417, 0.7091], ["O", 0.0663, 0.4414, 0.4185], ["Zr", 0.966, 0.3072, 0.5274], ["O", 0.4612, 0.5655, 0.838], ["Zr", 0.9738, 0.5967, 0.4782], ["Zr", 0.6747, 0.917, 0.8435], ["O", 0.128, 0.9367, 0.3748], ["O", 0.5348, 0.8371, 0.9351], ["O", 0.1415, 0.3572, 0.6442], ["O", 0.9238, 0.4719, 0.6251], ["O", 0.4026, 0.5157, 0.0929], ["O", 0.2843, 0.809, 0.2791], ["O", 0.5707, 0.0602, 0.535], ["Zr", 0.479, 0.5798, 0.4382], ["Zr", 0.6888, 0.6827, 0.6413], ["O", 0.2872, 0.5895, 0.3762], ["O", 0.3759, 0.4948, 0.5945], ["O", 0.6126, 0.0818, 0.8169], ["Zr", 0.9424, 0.8227, 0.714], ["O", 0.4944, 0.6902, 0.203], ["O", 0.597, 0.5391, 0.5831], ["O", 0.6203, 0.0719, 0.077], ["Zr", 0.2164, 0.084, 0.4474], ["Sc", 0.3418, 0.4175, 0.9392], ["Zr", 0.4895, 0.0382, 0.2036], ["Zr", 0.0184, 0.2891, 0.9791], ["O", 0.1887, 0.3276, 0.9377], ["O", 0.9464, 0.4404, 0.8793], ["Sc", 0.8168, 0.362, 0.7705], ["O", 0.0493, 0.177, 0.8263], ["O", 0.3768, 0.3295, 0.7795], ["O", 0.8373, 0.2221, 0.9161], ["O", 0.5601, 0.292, 0.5774], ["O", 0.7275, 0.5322, 0.7855], ["Zr", 0.5266, 0.3839, 0.1895], ["Zr", 0.15, 0.7281, 0.9451], ["O", 0.4816, 0.3081, 0.0206], ["O", 0.6396, 0.5158, 0.28], ["O", 0.298, 0.0486, 0.8293], ["O", 0.3889, 0.7213, 0.54], ["O", 0.9943, 0.6734, 0.839], ["O", 0.8311, 0.2423, 0.6326], ["Sc", 0.4745, 0.2105, 0.4391], ["Zr", 0.2112, 0.7767, 0.4547], ["Zr", 0.9411, 0.0486, 0.8992], ["O", 0.2954, 0.2538, 0.4638], ["O", 0.8067, 0.9463, 0.9767], ["O", 0.8634, 0.3205, 0.3673], ["O", 0.3217, 0.7545, 0.0266], ["O", 0.1484, 0.6039, 0.5943], ["O", 0.0708, 0.8416, 0.0936], ["O", 0.0841, 0.8379, 0.602], ["O", 0.9665, 0.3326, 0.1532], ["O", 0.2805, 0.7985, 0.8011], ["O", 0.8573, 0.7161, 0.5776], ["Zr", 0.8198, 0.4391, 0.2257], ["Sc", 0.2002, 0.9485, 0.7064], ["Sc", 0.98, 0.6971, 0.1934], ["Zr", 0.2426, 0.4291, 0.4831], ["O", 0.8514, 0.0661, 0.2661], ["O", 0.3438, 0.9923, 0.0998], ["O", 0.059, 0.9052, 0.8437], ["O", 0.8925, 0.5639, 0.0967], ["O", 0.6466, 0.3091, 0.8001], ["O", 0.6994, 0.3491, 0.1167], ["Sc", 0.7608, 0.9644, 0.1608], ["Sc", 0.2252, 0.2159, 0.769], ["O", 0.6072, 0.9037, 0.2573], ["Sc", 0.645, 0.2213, 0.9712], ["O", 0.218, 0.567, 0.8483], ["Zr", 0.6709, 0.7093, 0.2625], ["Zr", 0.9799, 0.1762, 0.2589], ["O", 0.1382, 0.6213, 0.0994], ["O", 0.6138, 0.7264, 0.4438], ["O", 0.0411, 0.1694, 0.4405], ["O", 0.5934, 0.8377, 0.6714]]}, "run_times": ["r²SCAN and HSE06 on the channel's crystal in our DFT code (8 atoms): 52 s on 16 vCPUs (AMD EPYC).", "melt, quench and vibrations of the glass with PET-MAD, 6 runs (98 atoms): 1,811 to 2,428 s each on 4 vCPUs (AMD EPYC).", "r²SCAN relaxation of the glass in our DFT code, 6 runs (98 atoms): 125 to 551 s each on 16 vCPUs (AMD EPYC, Intel Xeon).", "levels of the glass in our DFT code, once with HSE06 and twice with dielectric-dependent PBE0, 6 runs (98 atoms): 196 to 336 s each on 16 vCPUs (AMD EPYC, Intel Xeon).", "melt and quench of the insulator on the channel with PET-MAD, 10 runs (254 atoms): 724 to 1,426 s each on 16 vCPUs (AMD EPYC, Intel Xeon).", "r²SCAN relaxation of the stack in our DFT code, 10 runs (254 atoms): 342 to 1,064 s each on 16 vCPUs (AMD EPYC, Intel Xeon)."]}